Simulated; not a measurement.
{"formula": "Pd4Au3Ga2", "space_group": "C2/m", "property": "Bader charges", "method": {"name": "r²SCAN, with Bader's analysis of the density", "program": "our DFT code", "known_error": "In our tests on over 100 crystals, our DFT code's and VASP's mean charges of an element differed by 0.01 e in the median, and by about 0.3 e at most, in perchlorates, where our DFT code's match a calculation with all the electrons."}, "notes": ["Sites are numbered by element in the order of the structure's list, and are given only where an element's atoms differ by 0.05 e or more.", "A Bader charge is not an oxidation state: in a salt it's usually smaller, and in an alloy it also counts how the atoms share the space.", "Our own script averages the atoms' charges, and gives any maximum of the density on a bond between two like atoms of a non-metal or metalloid to those atoms.", "Electrons between the atoms, as in an electride, count as an atom's unless the density has a maximum there.", "The values leave out spin–orbit coupling."], "structure": {"cell": {"a": 8.57, "b": 3.881, "c": 8.678, "beta": 99.15}, "sites": [["Pd", "4i", 0.0181, 0, 0.3151], ["Pd", "4i", 0.3175, 0, 0.1198], ["Au", "2a", 0, 0, 0], ["Au", "4i", 0.3427, 0, 0.4469], ["Ga", "4i", 0.33, 0, 0.7834]], "relaxed_in": "r²SCAN", "starting_structure": "a calculated one from the Alexandria database"}, "values": {"mean_charges_e": {"Pd": -0.17, "Au": -0.25, "Ga": 0.72}, "charges_of_unlike_sites_e": {"Au1": -0.3, "Au2": -0.22}, "mean_basin_volumes_Å3": {"Pd": 16.0, "Au": 18.1, "Ga": 12.1}}, "ground_state": {"method": "r²SCAN", "program": "our DFT code", "energy_above_hull_meV_per_atom": 79, "magnetic_order": "none"}, "run_times": {"this_property": ["Our DFT code, r²SCAN single point with Bader charges (9 atoms, 588 k-points): 11 s on 16 vCPUs (AMD EPYC)."]}}